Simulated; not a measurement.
{"formula": "MoO2(NO3)2", "space_group": "P2_1/c", "property": "effective masses", "method": {"name": "r²SCAN+rVV10 without spin–orbit coupling or phonons, as the bare bands' conductivity masses, averaged over each edge's carriers at 300 K", "program": "The DFT code and BoltzTraP2 26.3.1"}, "notes": ["A carrier's mass is the harmonic mean over directions.", "The distance to the next band is the least at one k-point, among the states within 0.1 eV of the edge.", "A density-of-states mass gives the effective density of states at 300 K, and can lie under the conductivity mass where a band isn't parabolic.", "Values are capped at 50 mₑ. A heavier mass is only rough, and the interpolation's noise can make it far too light.", "The remaining notes are on the crystal's structure and ground state.", "In a wide-gap oxide of Ti, V, Nb, Ta, Mo or W, the gap in r²SCAN+rVV10 is typically 0 to 15% below the measured edge of absorption, by our tests."], "caution": "Some of these results are doubtful; see the notes after them.", "structure": {"cell": {"a": 8.293, "b": 5.155, "c": 14.61, "beta": 111.8}, "sites": [["Mo", "4e", 0.0618, 0.141, 0.1714], ["N", "4e", 0.2234, 0.6689, 0.9571], ["N", "4e", 0.3541, 0.1283, 0.7736], ["O", "4e", 0.022, 0.6282, 0.733], ["O", "4e", 0.0757, 0.5519, 0.9286], ["O", "4e", 0.1359, 0.0098, 0.0898], ["O", "4e", 0.2092, 0.6103, 0.4113], ["O", "4e", 0.2403, 0.0321, 0.695], ["O", "4e", 0.3037, 0.149, 0.2947], ["O", "4e", 0.3536, 0.5878, 0.0159], ["O", "4e", 0.4872, 0.0265, 0.821]], "relaxed_in": "r²SCAN+rVV10", "starting_structure": "a calculated one from the Materials Project"}, "values": {"electron_mass_mₑ": 9.3, "electron_masses_by_direction_mₑ": {"at 6° from c": 5.4, "along b": 14, "at 6° from the normal to the bc plane": 15}, "electron_density_of_states_mass_mₑ": 6.4, "effective_density_of_conduction_states_at_300_K_per_cm3": 4e+20, "conduction_bottom_at": "Γ", "distance_to_the_next_conduction_band_eV": 0.0, "hole_mass_mₑ": 4.9, "hole_masses_by_direction_mₑ": {"along b": 1.8, "along c": 24, "normal to the bc plane": "over 50"}, "hole_density_of_states_mass_mₑ": 8.1, "effective_density_of_valence_states_at_300_K_per_cm3": 5.7e+20, "valence_top_at": "Γ", "distance_to_the_next_valence_band_eV": 0.0}, "ground_state": {"method": "r²SCAN+rVV10", "program": "dft", "energy_above_hull_meV_per_atom": 0, "magnetic_order": "none"}, "notes_on_the_results": {"notes": ["Holes, whose edge lies at Γ: 1.77 mₑ along b, 24.4 along c and 500 normal to the bc plane, with a harmonic mean of 4.95. Their density-of-states mass, with all bands and valleys, is 8.07 mₑ. At the edge's own wavevector, the next band lies 0.04 eV lower. Among the states within 0.1 eV of the edge, that vertical distance falls to zero."], "on_the_method": {"known_error": "We have no test on bands as narrow as its electrons' and holes', whose masses depend strongly on the functional, and whose real carriers often hop as small polarons."}}, "run_times": {"this_property": ["r²SCAN+rVV10 single point with band energies, 5 runs (44 atoms, 18 k-points): from 16 s (bands at 33 k-points) to 92 s (bands at 320 k-points) on 16 vCPUs (AMD EPYC), summing to 4.3 min.", "BoltzTraP2, band interpolation and Boltzmann transport (44 atoms, 12 bands, 264 irreducible k-points): 6 s on 4 vCPUs (AMD EPYC).", "Together these used 69 vCPU-minutes."]}}